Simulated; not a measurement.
{"formula": "Cs5ThSe4", "space_group": "C2/m", "property": "band gap", "method": {"name": "HSE06, without phonons or spin–orbit coupling", "program": "dft", "known_error": "In our tests HSE06 left no gap in two magnets that are measured to have one of about 1 eV or more."}, "notes": ["The calculation keeps the crystal's symmetry, so it could miss a gap that needs orbitals or charges to order, or atoms to pair."], "caution": "The crystal's structure or ground state is in some doubt; see the notes after the results.", "structure": {"cell": {"a": 20.926, "b": 4.598, "c": 9.696, "beta": 96.55}, "sites": [["Cs", "2a", 0, 0, 0], ["Cs", "4i", 0.318, 0, 0.6669], ["Cs", "4i", 0.3473, 0, 0.1775], ["Th", "2c", 0, 0, 0.5], ["Se", "4i", 0.1372, 0, 0.565], ["Se", "4i", 0.4895, 0, 0.7003]], "relaxed_in": "r²SCAN+rVV10", "starting_structure": "a calculated one from the Alexandria database"}, "values": {"band_gap_eV": 0.0}, "ground_state": {"method": "r²SCAN+rVV10", "program": "dft", "energy_above_hull_meV_per_atom": 88, "band_gap_eV": 0.0, "band_gap_with_spin_orbit_eV": 0.0, "magnetic_order": "ferromagnetic", "kind_of_order_is_decided_in_this_method": false}, "notes_on_the_results": {"notes": ["Neither spin has a gap at the Fermi level in HSE06.", "The remaining notes are on the crystal's structure and ground state.", "The magnetic order is undecided, since no order with opposed spins was tried. DFT often gives a metal weak moments that the real one lacks, so this one's may not be real."]}, "run_times": {"this_property": ["HSE06 single point with band energies (10 atoms, 36 k-points, bands at 7 k-points, spin-polarised): 1.9 min on 32 vCPUs (Intel Xeon)."]}}